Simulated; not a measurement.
{"formula": "RbGd3F10", "space_group": "P6_3mc", "property": "phonon spectrum", "method": {"name": "harmonic phonons by finite displacements in r²SCAN", "program": "The DFT code for the forces and phonopy 4.13 for the interpolation, with our own scripts for the force constants and sums", "known_error": "In our tests of r²SCAN on magnetic insulators, mostly with a U, the highest optical frequency at Γ, without any longitudinal shift, was typically 1% from the measured one and at worst 35% (17 crystals), and the entropy, which lacks the spins' part, up to 22% too low (4)."}, "notes": ["The force constants are from frozen waves at 6 distinct wavevectors, on a superlattice that is at least 16 Å across.", "Its magnetic state has less symmetry than its space group, as has any distortion that comes with it, which can split modes, and where it makes two kinds of one named point, the softer is listed.", "The LO–TO splitting is from Born charges and ε∞ found by perturbation theory with PBEsol, on the crystal as relaxed in PBEsol, so the longitudinal modes and the highest frequency are less sure than the rest.", "The sums over the modes are given whether or not the crystal survives to each temperature, and leave out anharmonicity, thermal expansion and the spins' part.", "An instability between the calculated wavevectors could be missed, as could a weak one to a uniform strain.", "The Debye temperature is that of a Debye spectrum with the same mean frequency, and can lie far from the usual one, which rests on the sound waves.", "The dispersion's lines are in the reciprocal axes of the conventional cell, and run from Γ up to the wave that doubles the primitive cell. A point with * is interpolated, which is least sure for the lowest branches, and can make a real mode imaginary. At ζ = 0 the longitudinal modes have their shift for that direction. The moments make some equivalent directions unlike. Each line is only one of those, and its indices don't say which. Only the lowest and the highest modes are listed, and … stands for the rest.", "The remaining notes are on the crystal's structure and ground state.", "The gap of a halide in r²SCAN is typically 25 to 35% too narrow, by our tests.", "r²SCAN can choose the wrong magnetic order, or give one to a crystal that really has none."], "caution": "The crystal's structure or ground state is in some doubt; see the notes after the results.", "structure": {"cell": {"a": 8.334, "c": 13.619}, "sites": [["Rb", "2a", 0, 0, 0], ["Rb", "2b", "1/3", "2/3", 0.2528], ["Gd", "6c", 0.1741, 0.8259, 0.7466], ["Gd", "6c", 0.4939, 0.5061, 0.507], ["F", "2b", "1/3", "2/3", 0.4617], ["F", "2b", "1/3", "2/3", 0.7956], ["F", "6c", 0.1103, 0.8897, 0.2133], ["F", "6c", 0.1842, 0.8158, 0.5709], ["F", "6c", 0.222, 0.778, 0.0442], ["F", "6c", 0.4807, 0.5193, 0.682], ["F", "12d", 0.0028, 0.3373, 0.8767]], "relaxed_in": "r²SCAN", "starting_structure": "a measured one from the Crystallography Open Database"}, "values": {"has_imaginary_modes": false, "highest_frequency_cm-1": 524, "optical_frequencies_at_gamma_cm-1": [40, 44, 44, 50, 53, 56, 56, 56, 67, 67, 68, 68, 74, 75, 75, 78, 80, 80, 80, 80, 83, 89, 93, 93, 102, 102, 104, 104, 104, 105, 105, 109, 119, 119, 121, 121, 128, 128, 131, 131, 132, 132, 135, 139, 139, 139, 139, 148, 152, 152, 154, 154, 162, 165, 165, 168, 168, 174, 176, 176, 177, 180, 180, 186, 187, 187, 194, 196, 196, 196, 198, 198, 198, 208, 208, 211, 211, 219, 219, 229, 229, 231, 232, 232, 232, 240, 240, 244, 244, 244, 246, 246, 248, 248, 250, 250, 250, 250, 251, 253, 253, 253, 255, 260, 260, 263, 263, 280, 282, 283, 283, 284, 284, 287, 289, 300, 314, 317, 317, 320, 320, 324, 327, 328, 330, 330, 331, 332, 332, 333, 334, 336, 343, 343, 346, 346, 350, 350, 351, 353, 353, 362, 369, 374, 374, 376, 376, 376, 380, 380, 381, 381, 382, 385, 398, 473, 473, 476, 476, 478, 491, 491, 497, 497, 524], "frequencies_at_zone_boundary_cm-1": {"A": [28, 28, 28, 28, 48, 48, 51, 51, 59, 59, 64, 64, 64, 64, 72, 72, 72, 72, 79, 79, 79, 79, 80, 80, 87, 87, 96, 96, 96, 96, 109, 109, 109, 109, 117, 117, 117, 117, 121, 121, 130, 130, 135, 135, 135, 135, 139, 139, 139, 139, 153, 153, 153, 153, 158, 158, 172, 172, 173, 173, 173, 173, 174, 174, 180, 180, 180, 180, 194, 194, 195, 195, 198, 198, 198, 198, 209, 209, 213, 213, 213, 213, 235, 235, 235, 235, 236, 236, 236, 236, 237, 237, 249, 249, 249, 249, 250, 250, 252, 252, 256, 256, 256, 256, 258, 258, 258, 258, 264, 264, 281, 281, 283, 283, 283, 283, 288, 288, 310, 310, 319, 319, 319, 319, 327, 327, 331, 331, 331, 331, 333, 333, 334, 334, 345, 345, 345, 345, 351, 351, 351, 351, 356, 356, 373, 373, 375, 375, 375, 375, 381, 381, 381, 381, 384, 384, 397, 397, 474, 474, 474, 474, 494, 494, 494, 494, 524, 524], "M": [43, 46, 46, 50, 51, 54, 60, 63, 65, 68, 69, 71, 74, 74, 75, 75, 76, 76, 77, 83, 83, 84, 86, 90, 91, 95, 95, 97, 101, 104, 108, 109, 112, 113, 116, 119, 122, 123, 126, 127, 127, 129, 130, 133, 133, 135, 140, 142, 142, 144, 147, 148, 152, 152, 153, 154, 160, 165, 168, 168, 169, 171, 171, 176, 178, 180, 182, 188, 189, 193, 194, 197, 198, 205, 205, 211, 211, 211, 212, 213, 214, 222, 222, 222, 224, 225, 226, 228, 229, 236, 239, 239, 239, 243, 245, 249, 250, 250, 251, 251, 252, 255, 255, 257, 257, 259, 261, 264, 270, 271, 276, 281, 281, 282, 283, 285, 301, 302, 311, 314, 315, 316, 317, 317, 319, 321, 326, 327, 328, 329, 332, 332, 333, 334, 336, 339, 339, 342, 346, 348, 348, 350, 352, 361, 364, 365, 367, 371, 373, 375, 376, 378, 381, 383, 384, 385, 437, 439, 468, 472, 478, 483, 492, 494, 497, 499, 521, 523], "L": [49, 49, 49, 49, 55, 55, 56, 56, 64, 64, 65, 65, 74, 74, 74, 74, 78, 78, 79, 79, 81, 81, 90, 90, 97, 97, 101, 101, 103, 103, 105, 105, 115, 115, 116, 116, 121, 121, 124, 124, 130, 130, 130, 130, 133, 133, 143, 143, 143, 143, 146, 146, 152, 152, 154, 154, 164, 164, 169, 169, 171, 171, 174, 174, 176, 176, 186, 186, 190, 190, 195, 195, 202, 202, 205, 205, 210, 210, 214, 214, 218, 218, 223, 223, 224, 224, 225, 225, 234, 234, 239, 239, 244, 244, 248, 248, 249, 249, 250, 250, 253, 253, 255, 255, 258, 258, 260, 260, 269, 269, 279, 279, 279, 279, 284, 284, 304, 304, 313, 313, 316, 316, 316, 316, 320, 320, 327, 327, 329, 329, 332, 332, 336, 336, 336, 336, 340, 340, 348, 348, 348, 348, 362, 362, 362, 362, 368, 368, 375, 375, 377, 377, 382, 382, 384, 384, 439, 439, 468, 468, 480, 480, 495, 495, 496, 496, 523, 523]}, "dispersion_cm-1": {"(ζ, 0, 0)": {"ζ = 0": [0, 0, 0, 40, 44, 44, 50, 53, 56, 56, 56, 67, 67, 68, 68, 74, 75, 78, 79, 80, 80, 80, 80, "…", 479, 491, 491, 497, 521, 524], "ζ = 1/4*": [27, 28, 45, 49, 51, 51, 54, 57, 60, 61, 66, 67, 69, 70, 70, "…", 492, 495, 497, 521, 523], "ζ = 1/2": [43, 46, 47, 50, 51, 54, 60, 63, 65, 68, 69, 71, 74, 74, 75, "…", 494, 497, 499, 521, 523]}, "(ζ, ζ, 0)": {"ζ = 0": [0, 0, 0, 40, 44, 44, 50, 53, 56, 56, 56, 67, 67, 68, 68, 74, 75, 78, 79, 80, 80, 80, 80, "…", 479, 491, 491, 497, 521, 524], "ζ = 1/3*": [47, 50, 53, 53, 56, 56, 62, 66, 69, 69, 71, 71, 73, 73, 75, 75, 75, 78, 79, 79, 86, 86, 87, "…", 491, 491, 491, 493, 496, 496, 521, 521], "ζ = 1/2": [43, 46, 47, 50, 51, 54, 60, 63, 65, 68, 69, 71, 74, 74, 75, "…", 494, 497, 499, 521, 523]}, "(0, 0, ζ)": {"ζ = 0": [0, 0, 0, 40, 44, 44, 53, 53, 56, 56, 56, 67, 67, 68, 68, 75, 75, 77, 78, 80, 80, 80, 80, 83, "…", 476, 476, 491, 491, 497, 497, 524, 524], "ζ = 1/4*": [14, 14, 29, 38, 38, 42, 53, 54, 54, 60, 60, 67, 67, 69, 69, 74, 74, 75, 77, 79, 79, 79, 79, 84, "…", 476, 476, 492, 492, 496, 496, 524, 524], "ζ = 1/2": [28, 28, 28, 28, 48, 48, 51, 51, 59, 59, 64, 64, 64, 64, 72, 72, 72, 72, 79, 79, 79, 79, 80, 80, 87, 87, 96, 96, 96, 96, 109, 109, 109, 109, 117, 117, 117, 117, 121, 121, 130, 130, 135, 135, 135, 135, "…", 384, 384, 397, 397, 474, 474, 474, 474, 494, 494, 494, 494, 524, 524]}}, "density_of_states": {"bin_width_cm-1": 40, "percent_of_modes": [1, 11, 10, 12, 10, 11, 13, 7, 12, 7, 1, 2, 3, 1]}, "mean_frequency_cm-1": 230, "mean_frequency_by_element_cm-1": {"Rb": 74, "Gd": 149, "F": 270}, "debye_temperature_of_the_mean_frequency_K": 441, "widest_gap_cm-1": 22, "branch_groups": [{"branches": 156, "range_cm-1": [0, 385], "kinetic_energy_percent": {"F": 70, "Gd": 23}}, {"branches": 2, "range_cm-1": [394, 444], "kinetic_energy_percent": {"F": 92}}, {"branches": 8, "range_cm-1": [454, 499], "kinetic_energy_percent": {"F": 97}}, {"branches": 2, "range_cm-1": [521, 524], "kinetic_energy_percent": {"F": 93}}], "zero_point_energy_meV_per_atom": 42.8, "vibrational_free_energy_meV_per_atom": {"50 K": 42, "100 K": 39, "200 K": 25, "298 K": 0, "600 K": -115, "1000 K": -327}, "vibrational_entropy_J_per_K_mol_atoms": {"50 K": 2.7, "100 K": 8.5, "200 K": 19.6, "298 K": 27.9, "600 K": 44.3, "1000 K": 56.8}, "isochoric_heat_capacity_J_per_K_mol_atoms": {"50 K": 5.2, "100 K": 12.1, "200 K": 19.5, "298 K": 22.1, "600 K": 24.2, "1000 K": 24.7}, "isochoric_specific_heat_at_298_K_J_per_g_K": 0.414, "mean_on_site_force_constant_N_per_m": {"Rb": 33, "Gd": 269, "F": 95}, "rms_displacement_along_one_axis_at_298_K_Å": {"Rb": 0.141, "Gd": 0.073, "F": 0.113}, "rms_displacement_along_one_axis_at_0_K_Å": {"Rb": 0.054, "Gd": 0.031, "F": 0.065}, "rms_displacement_by_axis_at_298_K_Å": {"Rb": {"c": 0.158, "perpendicular to c": 0.131}, "Gd": {"c": 0.072, "perpendicular to c": 0.073}, "F": {"c": 0.112, "perpendicular to c": 0.114}}}, "ground_state": {"method": "r²SCAN", "program": "dft", "energy_above_hull_meV_per_atom": 0, "magnetic_order": "antiferromagnetic", "kind_of_order_is_decided_in_this_method": false}, "notes_on_the_results": {"notes": ["The optical frequencies at Γ are without the shift of the longitudinal modes, which takes none above the highest.", "The zone's boundary is listed only where a wave doubles the cell. The softest mode there has 62% of its kinetic energy on Gd, 24% on F and 14% on Rb, and moves the atoms mostly perpendicular to c.", "The forces are those of its calculated antiferromagnetic order at 0 K.", "The remaining notes are on the crystal's structure and ground state.", "The magnetic order is undecided, since the lowest states are too close to rank with confidence."]}, "run_times": {"this_property": ["r²SCAN single point, 404 runs (spin-polarised): from 47 s (56 atoms, 24 k-points) to 7.8 min (112 atoms, 12 k-points) on 16 vCPUs, summing to 17 h.", "PBEsol single point, 2 runs (56 atoms, spin-polarised): 29 s (18 k-points) and 99 s (75 k-points) on 16 vCPUs (AMD EPYC).", "PBEsol relaxation (56 atoms, 18 k-points, spin-polarised, 5 steps): 43 s on 16 vCPUs (AMD EPYC).", "PBEsol single point with band energies, 2 runs (56 atoms, 75 k-points, spin-polarised): 2.1 min (bands at 30 k-points) and 4.1 min (bands at 72 k-points) on 16 vCPUs (AMD EPYC).", "PBEsol DFPT permittivity and Born charges with their ground state (56 atoms, 18 k-points, further k-points of its own for the field's response, spin-polarised): 4.1 min on 16 vCPUs (AMD EPYC).", "phonopy, phonon spectrum and thermal properties from given force constants (56 atoms): 36 s on 4 vCPUs (Intel Xeon).", "phonopy, phonon density of states from given force constants (56 atoms): 6 s on 4 vCPUs (Intel Xeon).", "phonopy, phonon dispersion from given force constants (56 atoms): 4 s on 4 vCPUs (Intel Xeon).", "Together these used 281 vCPU-hours."]}}